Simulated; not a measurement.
{"formula": "LiYCl4", "space_group": "I4_1/a", "property": "refractive index and optical absorption", "method": {"name": "r²SCAN by independent particles, moved to HSE06's gap, without excitons, local fields, phonons or spin–orbit coupling", "program": "dft", "known_error": "In our tests on 54 crystals with direct gaps over 1.2 eV, it missed the refractive index measured below the gap by 3% on average, while Abbe numbers were about a quarter too high, and absorption near the edge was often only half the measured."}, "notes": ["The onsets rest on HSE06's gap, which is too narrow in such halides, and leave out excitons, which lower a real edge and so take back part of that error. In our tests on five, that gap lay from 1.5 eV under the measured edge of absorption to 0.3 above it.", "Coordinates of k are in the reciprocal axes of the conventional cell.", "The remaining notes are on the crystal's structure and ground state.", "The gap of a halide in r²SCAN is typically 25 to 35% too narrow, by our tests."], "structure": {"origin_choice": 2, "cell": {"a": 6.427, "c": 13.097}, "sites": [["Li", "4a", 0, 0.25, 0.125], ["Y", "4b", 0, 0.25, 0.625], ["Cl", "16f", 0.1717, 0.034, 0.7958]], "relaxed_in": "r²SCAN", "starting_structure": "a calculated one from the Open Quantum Materials Database"}, "values": {"refractive_index_at_long_wavelengths": 1.81, "electronic_permittivity": 3.26, "refractive_index_at_589_nm": 1.84, "refractive_index_at_589_nm_by_polarisation": {"across c": 1.83, "along c": 1.84}, "birefringence_at_long_wavelengths": 0.011, "birefringence_at_589_nm": 0.012, "abbe_number": 40, "onset_of_direct_absorption_at_1_per_μm_eV": 5.97, "onset_above_band_gap_eV": 0.04, "onset_of_direct_absorption_at_10_per_μm_eV": 6.21, "direct_absorption_at_589_nm_per_μm": 0, "efficiency_of_an_ideal_solar_cell_0.5_μm_thick_by_direct_absorption_percent": 0.0}, "ground_state": {"method": "r²SCAN", "program": "dft", "energy_above_hull_meV_per_atom": 10, "magnetic_order": "none"}, "notes_on_the_results": {"notes": ["Every transition is moved up by 0.95 eV, which makes the least direct gap 5.97 eV, as in HSE06. The band gap in HSE06 is 5.94 eV, and without phonons nothing is absorbed between the two.", "The transition across r²SCAN's least direct gap, at a point near k = (0.12, 0.13, 0.92), is weak: its Kane energy 2|p|²/m is 0.21 eV, as a mean over polarisations (0.28 across c and 0.05 along c). Several states lie at each end, and the Kane energy is summed over those at one end. The first transition at that point whose mean Kane energy is 1 eV or more lies 1.41 eV higher.", "The polarisations' onsets lie close together: their spread, from where one reaches 1 per μm to where all do, is 0.04 eV.", "Up to 13 eV, the mean ε₂, smoothed by 0.1 eV, has peaks of 5.3 at 8.0 eV and 4.1 at 12.4 eV.", "The remaining notes are on the crystal's structure and ground state.", "An estimate puts this formula's other structure higher. It rests on a stored DFT result in the DFT code's r²SCAN+rVV10, shifted by a fit to the scale of the DFT code's r²SCAN. Only the shift depends on a structure that a learned potential relaxed."]}, "run_times": {"this_property": ["HSE06 single point with band energies (12 atoms, 16 k-points, bands at 5 k-points): 7 s on 16 vCPUs (AMD EPYC).", "r²SCAN single point with independent-particle optics (12 atoms, 75 k-points, 103 bands, k·p interpolation between the k-points): 34 s on 4 vCPUs (Intel Xeon).", "r²SCAN single point with independent-particle optics (12 atoms, 75 k-points, 1 k-point for the optics, 40 empty bands): 13 s on 4 vCPUs (Intel Xeon).", "Together these used 5.0 vCPU-minutes."]}}